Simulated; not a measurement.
{"formula": "MnNi2AgN", "space_group": "P4/mmm", "property": "altermagnetism and spin splitting", "method": {"name": "r²SCAN", "program": "dft", "known_error": "Its classing of a given order agreed with a second analysis for all 137 antiferromagnets in our tests, so it is as sure as the calculated order and structure."}, "notes": ["In the calculated order, spins are opposed in all of the Mn–Mn pairs at 3.85 Å and in none at 3.89 Å. The real crystal's pattern can be another.", "The remaining notes are on the crystal's structure and ground state.", "r²SCAN can give a metal moments that are too large, or that the real one lacks, and can choose the wrong order."], "structure": {"cell": {"a": 3.849, "c": 3.894}, "sites": [["Mn", "1a", 0, 0, 0], ["Ni", "2e", 0, 0.5, 0.5], ["Ag", "1c", 0.5, 0.5, 0], ["N", "1b", 0, 0, 0.5]], "relaxed_in": "r²SCAN", "starting_structure": "a calculated one from the Alexandria database"}, "values": {"is_altermagnet": false, "largest_spin_moment_within_a_sphere_μB": 3.23}, "ground_state": {"method": "r²SCAN", "program": "dft", "energy_above_hull_meV_per_atom": 74, "magnetic_order": "antiferromagnetic"}, "notes_on_the_results": {"notes": ["It isn't an altermagnet, since a translation takes one spin's atoms to the other's, which makes the two spins' bands the same at every k-point. None of the orders that were searched is one."]}}